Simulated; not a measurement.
{"formula": "K3CeNp2S6", "space_group": "C2/m", "property": "magnetic ground state among collinear orders", "method": {"name": "r²SCAN+rVV10", "program": "dft", "known_error": "On compounds of Ce, Yb and the actinides in our tests, it told rightly whether a magnet has a net moment or is an antiferromagnet in 29 of 41, and gave moments to 30 of 43 that have no magnetic order."}, "notes": ["The moments are spins alone, and a site's is that within a sphere whose radius is about 0.4 of its atom's shortest bond.", "A label such as S1 counts that element's sites, in the structure's order.", "The values with spin–orbit coupling rest on a further run, with no atom moved and the spins started along c. All the others leave it out. A small change in Ce's spin doesn't show that the coupling matters little.", "r²SCAN leaves the 4f electron of trivalent Ce at the Fermi level, which can make an insulator a metal. A partly filled 4f shell has several states in r²SCAN, and a calculation can end in one that is up to 0.1 eV per atom above the lowest.", "A partly filled 5f shell has several states in r²SCAN, and a calculation can end in one that is up to 0.1 eV per atom above the lowest, with another gap and another ranking of the magnetic orders.", "The moments on neptunium are the spins alone, without the orbital moment, which opposes the spin and is usually as large or larger. The real moments on neptunium, and their order, may be quite different, or they may vanish.", "r²SCAN puts the filled 5f levels of neptunium too high and the empty ones too low, so the real gap may be much wider than r²SCAN's.", "The moment on Ce is the spin alone, without the orbital moment, which opposes the spin and is usually larger."], "caution": "Some of these results are doubtful; see the notes after them.", "structure": {"cell": {"a": 7.228, "b": 12.524, "c": 7.636, "beta": 108.4}, "sites": [["K", "2a", 0, 0, 0], ["K", "4g", 0, 0.3343, 0], ["Ce", "2d", 0, 0.5, 0.5], ["Np", "4h", 0, 0.1669, 0.5], ["S", "4i", 0.2324, 0, 0.708], ["S", "8j", 0.2379, 0.3315, 0.7084]], "relaxed_in": "r²SCAN+rVV10", "starting_structure": "a calculated one from the Alexandria database"}, "values": {"magnetic_order": "ferromagnetic", "kind_of_order_is_decided_in_this_method": false, "net_moment_μB_per_formula_unit": 9.0, "magnetisation_T": 0.32, "site_moments_μB": {"Ce": 1.04, "Np": 3.63, "S1": -0.03, "S2": -0.03}, "with_spin_orbit": {"sizes_of_spin_moments_μB": {"Ce": 1.04, "Np": 3.49}, "net_spin_moment_μB_per_formula_unit": 8.74}, "without_it_on_the_same_k_points": {"sizes_of_spin_moments_μB": {"Ce": 1.04, "Np": 3.63}, "net_spin_moment_μB_per_formula_unit": 9.0}}, "ground_state": {"method": "r²SCAN+rVV10", "program": "dft", "energy_above_hull_meV_per_atom": 0}, "notes_on_the_results": {"notes": ["By their coarse meshes of k-points, the list's energies can be several meV off.", "The magnetic order is undecided, since an order that lay near or below parallel spins in rougher runs has no final run on this structure. The values are for the lowest that has one.", "This is the lowest state found from 15 collinear starts. The list's distances and energies, per Ce or Np atom, are from rougher runs with fewer k-points, on the structure to which parallel spins first relaxed. With the two compared states relaxed and with the full k-points, the best other state lies 5.7 meV per Ce or Np atom higher. The list leaves out further states, from +2.2 up.", "Parallel spins gain 9.8 meV per Ce or Np atom by a distortion that changes the crystal's symmetry, to which an opposed order led. Much of that gain may come from another filling of the f orbitals, and not from the atoms' moves.", "Another order, which lay 1.4 meV per Ce or Np atom below parallel spins in the rougher runs, has no final run on this state's structure. So their lead may be smaller."]}}